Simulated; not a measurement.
{"formula": "CaPdAl11", "space_group": "C2/m", "property": "orbital make-up of the electronic states", "method": {"name": "r²SCAN, with Löwdin's projections of the states", "program": "our DFT code", "known_error": "In our tests on 61 crystals, our DFT code and VASP agreed within 0.05 eV on a centre and 1 point on a share nine times in ten, but another choice of orbitals often changes a share by 10 to 60% of itself, and typically moves a centre by 0.1 eV, or by 0.3 for an early metal's d and 0.7 for a metal's p."}, "notes": ["Our DFT code projects the states on free atoms' orbitals, made orthogonal by Löwdin's method, and our own script averages over energy, so counts and shares are approximate.", "A shell's centre is the mean energy of the middle 80% of its filled states, over all its element's atoms, and its marks are the means around their 10% and 90% points. Its count includes its share of the bonds, so a formally empty shell has one too.", "Energies are from the Fermi level, and states are counted down to −12 eV, or −17 for Al 3p. A shell may have gaps between its marks, so its centre is a mean and needn't be a level. Weight in a distant band can pull a mark far out, and the centre too.", "Densities of states are of both spins, and are converged to about 5%, except beside narrow peaks and in dips. Those at the Fermi level are averaged over about 0.1 eV, so beside a steep edge they take in its tail.", "The rest of the states lies in shells that aren't named, such as most elements' outer s, or in no orbital, as between the atoms. Most metals' empty p shells aren't projected on, so their neighbours' counts and shares take in part of that weight.", "The empty d shell of Ca is projected on for the shares, and not for the counts.", "The d shell of Ca is wide enough to take in part of the neighbours' states, so its weight at the Fermi level can be too high."], "structure": {"cell": {"a": 5.196, "b": 12.772, "c": 7.188, "beta": 110.18}, "sites": [["Ca", "2a", 0, 0, 0], ["Pd", "2d", 0, 0.5, 0.5], ["Al", "2c", 0, 0, 0.5], ["Al", "4e", 0.25, 0.25, 0], ["Al", "8j", 0.1096, 0.3902, 0.2259], ["Al", "8j", 0.1736, 0.1773, 0.3553]], "relaxed_in": "r²SCAN", "starting_structure": "a calculated one from the Alexandria database"}, "values": {"filled_shells": {"Pd 4d": {"electrons_per_atom": 9.3, "centre_eV": -4.65, "lower_mark_eV": -6.1, "upper_mark_eV": -2.8}, "Al 3p": {"electrons_per_atom": 2.2, "centre_eV": -4.28, "lower_mark_eV": -8.6, "upper_mark_eV": -0.9}}, "states_at_the_fermi_level_per_eV_per_atom": 0.36, "mean_states_per_eV_per_atom_in_ranges_from_the_fermi_level": {"−1.5 to 0 eV": 0.32, "−0.3 to 0 eV": 0.35, "0 to 0.3 eV": 0.39, "0 to 1.5 eV": 0.42}, "shares_at_the_fermi_level_percent": {"Al 3p": 56, "Ca 3d": 6, "Pd 4d": 4, "the rest": 35}, "states_at_the_fermi_level_per_eV_per_atom_of_its_element": {"Ca 3d": 0.27, "Pd 4d": 0.19, "Al 3p": 0.24}}, "ground_state": {"method": "r²SCAN", "program": "our DFT code", "energy_above_hull_meV_per_atom": 59, "magnetic_order": "none"}, "notes_on_the_results": {"notes": ["Within 1.5 eV of the Fermi level the density of states, per eV and atom and averaged over about 0.1 eV, is highest (0.45) at +0.40 eV. Within 1.5 eV of the Fermi level it is lowest (0.29) at −1.40 eV."]}, "run_times": {"this_property": ["Our DFT code, r²SCAN single point with density of states, 2 runs (13 atoms, 384 k-points, 2,250-point k-mesh for the density of states): 42 to 43 s each on 16 vCPUs (AMD EPYC).", "Of these, the runs added for the analysis of the shells (methods run: r²SCAN) used 11 vCPU-minutes.", "Of these, the runs added for the analysis of the Fermi level (methods run: r²SCAN) used 11 vCPU-minutes.", "A calculation may also rest on runs that weren't added for it."]}}